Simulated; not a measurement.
{"formula": "ZnC6H2O4N2·2H2O", "space_group": "P-1", "property": "point defect", "of": {"defect": "O vacancy", "site": ["O", "2i", 0.4365, 0.287, 0.1323]}, "method": {"name": "DD-RSH-CAM supercell at one k-point, with the atoms held where r²SCAN+rVV10 left them after a search in PBEsol, and corrected for its size", "program": "VASP 6.6.1, with our DFT code for the band gap and the permittivities, and pydefect 0.10.1 for the correction", "known_error": "Seven anion vacancies' levels were 0.2 eV from measured ones on average."}, "notes": ["Charges from +2 to −2 were calculated, in a supercell of 84 atoms whose images lie 9.5 Å apart. There, at one mean-value k-point, away from Γ, VASP relaxed 17 defect structures with PBEsol, and then, with r²SCAN+rVV10, the best at each charge that the defect held. A relaxation stops, often at its first step in the second functional, once it is predicted to gain under 4 meV more in the first or 8 meV in the second, and that gain is counted. One that runs out of steps may have up to 50 meV left. The size correction (after Kumagai and Oba) uses a static permittivity of 3.8 to 5.8 by axis. Of three sites it is on the one that is lowest at a charge of 0, by 0.92 and 1.20 eV in PBEsol. Its other charges were started only there, and on another site its levels may differ.", "Only the nearest neighbours are listed, so longer bonds may be left out.", "In our tests on nine oxides of Zn, Cd or main-group metals, DD-RSH-CAM's gap was always wider than the measured one, by 0.7 eV on average. So this gap may be too wide, and levels may lie nearer one edge or both than is given.", "The remaining notes are on the crystal's structure and ground state.", "The gap in r²SCAN+rVV10 is typically 20 to 30% too narrow, by our tests."], "caution": "Some of these results are doubtful; see the notes after them.", "values": {"host_band_gap_eV": 5.79, "stable_charges": null, "transition_levels": [{"charges": "+2/0", "above_valence_band_eV": null, "below_conduction_band_eV": null}]}, "structure": {"cell": {"a": 4.973, "b": 6.392, "c": 7.007, "alpha": 100.38, "beta": 102.99, "gamma": 112.57}, "sites": [["Zn", "1a", 0, 0, 0], ["C", "2i", 0.0938, 0.8758, 0.3796], ["C", "2i", 0.1058, 0.8575, 0.576], ["C", "2i", 0.2151, 0.7454, 0.247], ["O", "2i", 0.1916, 0.7724, 0.0697], ["O", "2i", 0.3351, 0.6288, 0.3233], ["O", "2i", 0.4365, 0.287, 0.1323], ["N", "2i", 0.0132, 0.9832, 0.695], ["H", "2i", 0.1978, 0.7459, 0.6371], ["H", "2i", 0.4274, 0.436, 0.1912], ["H", "2i", 0.4182, 0.6934, 0.9452]], "relaxed_in": "r²SCAN+rVV10", "starting_structure": "a measured one from the Crystallography Open Database"}, "ground_state": {"method": "r²SCAN+rVV10", "program": "our DFT code", "energy_above_hull_meV_per_atom": 150, "magnetic_order": "none"}, "notes_on_the_results": {"notes": ["VASP then ran DD-RSH-CAM on two of the defect's structures and on the perfect cell, with the atoms held. Those are the states that were stable in r²SCAN or might become so, and the hybrid hasn't tested any other charge. The valence-band top is the perfect cell's highest level, moved by r²SCAN's step from its k-point to the true top, and the gap of 5.8 eV is DD-RSH-CAM's by our DFT code. DD-RSH-CAM's share of exact exchange falls from 100% at short range to 34% at long range, which is the inverse of the crystal's electronic permittivity, and is half way between at 0.3 Å.", "As the Fermi level rises through the gap, the defect's charge seems to go from +2 to 0. (+2/0) isn't settled: at a charge of +1, its electron might trap itself in so polar a crystal, and no distortion that would trap it was calculated. Whatever that state's energy, the charges +2 and 0 cross 3.83 eV above the valence-band top and 1.96 eV below the conduction-band bottom. The charge of 0 may not be stable at all, since the state at a charge of +1 may lie lower. No negative state was found to be stable in the gap.", "Counting from the valence-band top, the study from r²SCAN+rVV10's energies, in HSE06's gap of 3.6 eV, has (+2/0) unsettled at 2.10 eV.", "At a charge of 0, its 2 nearest H (at first 0.99 Å away) move about 0.45 Å inwards, and two H have formed a bond of 0.74 Å. At a charge of +2, one H atom nearby moves 2.0 Å away from the site, and then has 1 O at 1.10 Å, while one other H atom moves 1.5 Å away from the site, and 4 atoms have between them formed 2 H–O bonds of 1.02 to 1.10 Å.", "At a charge of +2, DD-RSH-CAM leaves a force of 1.7 eV/Å, net of any in the perfect cell, on an atom, so that state might gain up to some tenths of an eV by relaxing.", "The remaining notes are on the crystal's structure and ground state.", "Its volume ends 6% smaller than in the measured structure from which it began. The calculation leaves out thermal and zero-point expansion."]}, "run_times": {"this_property": ["Our DFT code, r²SCAN DFPT permittivity and Born charges with their ground state (21 atoms, 96 k-points, further k-points of its own for the field's response): 17 s on 16 vCPUs (AMD EPYC).", "Our DFT code, RPA@r²SCAN dielectric matrix at one q-point with its ground state (21 atoms, 4 k-points, 799 empty bands, 150 eV screening cutoff): 21 s on 16 vCPUs (Intel Xeon).", "Our DFT code, DD-RSH-CAM single point (21 atoms, 60 k-points): 1.8 min on 16 vCPUs (Intel Xeon).", "Our DFT code, DD-RSH-CAM's screened stand-in single point with band energies (21 atoms, 60 k-points, bands at 3 k-points): 3.2 min on 16 vCPUs (Intel Xeon).", "Our DFT code, r²SCAN single point (21 atoms, 60 k-points): 9 s on 4 vCPUs (AMD EPYC).", "Our DFT code, r²SCAN single point (21 atoms, 240 k-points): 13 s on 16 vCPUs (AMD EPYC).", "Our DFT code, r²SCAN single point with band energies, 3 runs (21 atoms, 60 k-points): from 6 s (bands at 30 k-points) to 10 s (bands at 212 k-points) on 16 vCPUs (AMD EPYC), summing to 23 s.", "Our DFT code, HSE06 single point with band energies (21 atoms, 60 k-points, bands at 3 k-points): 54 s on 16 vCPUs (AMD EPYC).", "Our DFT code, r²SCAN single point with band energies (21 atoms, 108 k-points, bands at 4 k-points): 5 s on 16 vCPUs (AMD EPYC).", "Our DFT code, r²SCAN DFPT Γ-point phonons, permittivity and Born charges with their ground state (21 atoms, 96 k-points, further k-points of its own for the field's response): 80 s on 16 vCPUs (Intel Xeon).", "pydefect, finite-size charge corrections, 13 runs: 2 to 4 s each on 4 vCPUs (AMD EPYC), summing to 34 s.", "Its runs, timed or not, include those on the perfect crystal, and the semilocal search for the defect's structures."]}}